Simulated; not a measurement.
{"material": "amorphous Ba₂Sc₂O₅ on SiGe₃", "family": "amorphous insulators on silicon, germanium and other cubic channels", "design": {"channel": "SiGe3", "host": "Sc", "guest": "Ba", "share": 0.5, "nitrogen": 0}, "what": "one cell of amorphous Ba₂Sc₂O₅", "formula": "Ba22Sc22O55", "method": "Quenched from the melt with the learned potential PET-MAD, which also gave the vibrations, and relaxed with its cell in r²SCAN (our DFT code). The gap with vibrations is from one snapshot, so its difference from the gap at rest is noisy. A gap is at Γ. It passes over one filled level for every 20 anions, and up to as many empty ones that are spread over fewer than ten atoms. Our DFT code is version 0.2.0, and VASP is version 6.6.1, in our patched build r10. PET-MAD gives forces in two ways, as the gradient of its energy and by a quicker direct prediction, which needn't agree with it. This cell was quenched with the gradient, and the glasses in the method's own check against measurements with the direct forces. The optical permittivity is from r²SCAN in VASP.", "check_against_measurements": {"summary": "This method failed its check, against internal photoemission from one group on 12 channels and photoemission from seven groups on silicon. Between channels, a change in the insulator's conduction edge over the channel's valence edge was 0.68 eV off (root mean square), where 0.5 was allowed and predicting no change gives 0.70. A change of insulator was 0.69 eV off for electrons, against 0.64, and 0.87 for holes, against 0.92. Without silica, both were about twice as far off as predicting no change. Against internal photoemission, the conduction edges of insulators other than silica lay 0.5 eV too low on silicon, on average, and 0.5 eV too high on germanium. Barriers for holes were 0.7 eV too high on average, and Al₂O₃'s and HfO₂'s on silicon 0.9 to 2.3 eV too high. Nine of the alloy channels weren't compared, SiGe among them. The channel's gap, which the barrier for electrons subtracts, is unchecked, as are the density, the permittivity and the bonds.", "properties": {}}, "caveats": ["By our own rule, a cell is partly crystallised if its cations' strongest Bragg peak is over half a perfect crystal's. Glassy ones have 0.15 to 0.4 of it, and some lie between.", "The hybrid's gaps of these glasses can miss those of real films by about 2 eV either way. Silica's is 9.9 eV against a measured 8.9 (Afanas'ev and Stesmans, 2000)."], "quench_ps": 13.8, "partly_crystallised": false, "density_g_cm3": 4.665, "optical_permittivity_zz": 3.747, "gap_ev": {"r2scan": 3.544, "hse06": 4.47, "dielectric_dependent_pbe0": 5.346, "dielectric_dependent_pbe0_with_vibrations": 5.127}, "cations": {"Ba": {"anions_around": 5.909, "median_bond_angstrom": 2.743}, "Sc": {"anions_around": 5.091, "median_bond_angstrom": 2.067}}, "largest_force_left_ev_angstrom": 0.175, "structure_from_learned_potential": {"lattice_angstrom": [[12.327, 0.0, 0.0], [0.0, 12.327, 0.0], [0.0, 0.0, 12.327]], "sites_fractional": [["O", 0.9127, 0.6497, 0.114], ["Sc", 0.1764, 0.1055, 0.8509], ["O", 0.5745, 0.7431, 0.8296], ["O", 0.826, 0.4773, 0.9921], ["Ba", 0.3912, 0.5855, 0.6628], ["Sc", 0.6329, 0.86, 0.6179], ["O", 0.0316, 0.0433, 0.1285], ["Ba", 0.9291, 0.1787, 0.9991], ["O", 0.6462, 0.6417, 0.0142], ["O", 0.6868, 0.4173, 0.4541], ["Ba", 0.6882, 0.1398, 0.413], ["O", 0.7791, 0.1952, 0.6026], ["Sc", 0.0518, 0.6547, 0.8065], ["O", 0.7892, 0.826, 0.9896], ["O", 0.2701, 0.0616, 0.9757], ["Ba", 0.3668, 0.283, 0.9474], ["Ba", 0.0899, 0.338, 0.7615], ["Ba", 0.042, 0.4907, 0.0619], ["O", 0.4107, 0.5543, 0.8894], ["Ba", 0.9325, 0.4196, 0.4962], ["O", 0.7863, 0.8502, 0.6739], ["O", 0.3297, 0.8074, 0.8616], ["Sc", 0.8538, 0.1751, 0.7384], ["Ba", 0.7907, 0.4932, 0.2189], ["O", 0.4557, 0.8028, 0.6367], ["O", 0.369, 0.856, 0.3767], ["O", 0.5189, 0.2703, 0.3444], ["O", 0.5373, 0.2068, 0.842], ["O", 0.8554, 0.6597, 0.8359], ["Sc", 0.4691, 0.8589, 0.794], ["Sc", 0.7064, 0.5818, 0.463], ["O", 0.3147, 0.2256, 0.1616], ["Ba", 0.5752, 0.8178, 0.3417], ["O", 0.5527, 0.9834, 0.712], ["O", 0.5456, 0.945, 0.9267], ["O", 0.8046, 0.5179, 0.6509], ["Sc", 0.4364, 0.3169, 0.213], ["O", 0.0058, 0.5006, 0.835], ["O", 0.8087, 0.9229, 0.2599], ["Sc", 0.0072, 0.6229, 0.3325], ["Ba", 0.0947, 0.0949, 0.5623], ["Ba", 0.3837, 0.91, 0.0718], ["Ba", 0.6507, 0.357, 0.6532], ["O", 0.5828, 0.5855, 0.3537], ["O", 0.1129, 0.6981, 0.2323], ["O", 0.5196, 0.3765, 0.0898], ["Sc", 0.5689, 0.5887, 0.8805], ["O", 0.2407, 0.0013, 0.7415], ["Ba", 0.8592, 0.854, 0.4576], ["Sc", 0.6089, 0.0665, 0.8372], ["O", 0.6506, 0.9401, 0.4869], ["O", 0.9731, 0.4671, 0.2677], ["O", 0.1882, 0.8515, 0.5796], ["Sc", 0.8129, 0.6525, 0.9951], ["O", 0.0984, 0.5513, 0.4525], ["O", 0.121, 0.2221, 0.9814], ["O", 0.7671, 0.0977, 0.8562], ["Sc", 0.3367, 0.816, 0.5265], ["Ba", 0.146, 0.9, 0.3424], ["O", 0.9785, 0.0307, 0.3899], ["O", 0.2595, 0.2247, 0.784], ["O", 0.1406, 0.639, 0.9589], ["Ba", 0.3888, 0.0759, 0.3311], ["O", 0.2786, 0.1511, 0.4886], ["O", 0.8541, 0.3168, 0.8082], ["Sc", 0.1167, 0.6854, 0.5533], ["O", 0.3493, 0.6982, 0.0879], ["Ba", 0.8885, 0.9113, 0.8299], ["Sc", 0.6338, 0.8118, 0.9842], ["O", 0.0328, 0.757, 0.4324], ["Sc", 0.5241, 0.4258, 0.4084], ["O", 0.2917, 0.6662, 0.5068], ["O", 0.2519, 0.9995, 0.1985], ["Sc", 0.8438, 0.4812, 0.8209], ["Sc", 0.2979, 0.6645, 0.9421], ["O", 0.7964, 0.1233, 0.1631], ["Ba", 0.6764, 0.3173, 0.9689], ["O", 0.9795, 0.6869, 0.6507], ["Sc", 0.2018, 0.8433, 0.7518], ["O", 0.5848, 0.0292, 0.2684], ["O", 0.0721, 0.8245, 0.8426], ["O", 0.0785, 0.3008, 0.5637], ["O", 0.1922, 0.6657, 0.7213], ["O", 0.6807, 0.7053, 0.5623], ["Ba", 0.5052, 0.5811, 0.1514], ["Ba", 0.0484, 0.8029, 0.072], ["Sc", 0.9172, 0.042, 0.2427], ["Ba", 0.2858, 0.6367, 0.3049], ["O", 0.6556, 0.47, 0.828], ["Ba", 0.2445, 0.3545, 0.4565], ["Sc", 0.8205, 0.6811, 0.6749], ["O", 0.4505, 0.4186, 0.5485], ["O", 0.8379, 0.6212, 0.3827], ["O", 0.5924, 0.849, 0.1326], ["Sc", 0.6927, 0.9853, 0.1685], ["Ba", 0.3871, 0.1291, 0.6605], ["O", 0.0083, 0.1182, 0.7797], ["Sc", 0.1939, 0.1175, 0.1054], ["O", 0.3924, 0.4489, 0.2934]]}, "structure_after_r2scan": {"lattice_angstrom": [[11.847, -0.377, -0.072], [-0.377, 11.961, 0.608], [-0.072, 0.608, 12.327]], "sites_fractional": [["O", 0.9376, 0.639, 0.1375], ["Sc", 0.1661, 0.1261, 0.8431], ["O", 0.6205, 0.6912, 0.8058], ["O", 0.8397, 0.3825, 0.044], ["Ba", 0.4626, 0.5703, 0.6308], ["Sc", 0.6337, 0.9014, 0.5758], ["O", 0.0607, 0.0552, 0.172], ["Ba", 0.9472, 0.2046, 0.9991], ["O", 0.6754, 0.6194, 0.042], ["O", 0.6891, 0.4208, 0.4398], ["Ba", 0.757, 0.1805, 0.4565], ["O", 0.7113, 0.1678, 0.6624], ["Sc", 0.0132, 0.6552, 0.8152], ["O", 0.786, 0.8411, 0.0218], ["O", 0.2169, 0.0137, 0.9677], ["Ba", 0.3721, 0.3121, 0.9148], ["Ba", 0.1147, 0.4064, 0.7514], ["Ba", 0.0864, 0.4895, 0.0953], ["O", 0.4041, 0.5232, 0.8312], ["Ba", 0.9069, 0.4629, 0.5394], ["O", 0.7762, 0.8587, 0.6686], ["O", 0.3401, 0.8128, 0.774], ["Sc", 0.8639, 0.2097, 0.7317], ["Ba", 0.7736, 0.4654, 0.2291], ["O", 0.5031, 0.7853, 0.62], ["O", 0.3686, 0.883, 0.4246], ["O", 0.5522, 0.3097, 0.2779], ["O", 0.5219, 0.1738, 0.8564], ["O", 0.842, 0.6462, 0.865], ["Sc", 0.5126, 0.8248, 0.7796], ["Sc", 0.6922, 0.6001, 0.4587], ["O", 0.3509, 0.216, 0.13], ["Ba", 0.5569, 0.8245, 0.3382], ["O", 0.5399, 0.9803, 0.6873], ["O", 0.6002, 0.9203, 0.8919], ["O", 0.7096, 0.5615, 0.6226], ["Sc", 0.422, 0.3529, 0.1854], ["O", 0.0076, 0.5026, 0.9004], ["O", 0.8046, 0.9022, 0.2579], ["Sc", 0.003, 0.6236, 0.3007], ["Ba", 0.0577, 0.0788, 0.5789], ["Ba", 0.4312, 0.9793, 0.0166], ["Ba", 0.6323, 0.3567, 0.6933], ["O", 0.53, 0.5868, 0.3949], ["O", 0.1593, 0.6567, 0.2228], ["O", 0.4684, 0.4596, 0.0583], ["Sc", 0.5571, 0.5524, 0.9224], ["O", 0.2098, 0.0248, 0.7302], ["Ba", 0.8876, 0.8238, 0.4646], ["Sc", 0.6264, 0.0761, 0.7965], ["O", 0.623, 0.0067, 0.4447], ["O", 0.9977, 0.4575, 0.312], ["O", 0.1657, 0.8491, 0.5999], ["Sc", 0.8311, 0.6844, 0.0237], ["O", 0.1272, 0.5002, 0.5523], ["O", 0.1607, 0.23, 0.9746], ["O", 0.7741, 0.1239, 0.8749], ["Sc", 0.3446, 0.8292, 0.5779], ["Ba", 0.1773, 0.9446, 0.3617], ["O", 0.9323, 0.0514, 0.4069], ["O", 0.2532, 0.2531, 0.7544], ["O", 0.2298, 0.6436, 0.9988], ["Ba", 0.4548, 0.088, 0.3042], ["O", 0.2268, 0.1428, 0.4628], ["O", 0.8626, 0.3641, 0.7732], ["Sc", 0.1211, 0.6676, 0.5842], ["O", 0.462, 0.7116, 0.9444], ["Ba", 0.8678, 0.9334, 0.84], ["Sc", 0.6173, 0.7779, 0.994], ["O", 0.0707, 0.7152, 0.4245], ["Sc", 0.5197, 0.413, 0.4026], ["O", 0.2967, 0.6756, 0.5643], ["O", 0.291, 0.9771, 0.1861], ["Sc", 0.834, 0.46, 0.8954], ["Sc", 0.3092, 0.652, 0.8617], ["O", 0.8119, 0.1052, 0.1375], ["Ba", 0.6546, 0.2366, 0.0327], ["O", 0.9532, 0.6606, 0.6594], ["Sc", 0.1826, 0.8652, 0.7591], ["O", 0.5808, 0.0503, 0.1466], ["O", 0.0495, 0.8132, 0.8618], ["O", 0.9362, 0.2505, 0.5825], ["O", 0.1697, 0.6414, 0.7571], ["O", 0.6854, 0.7628, 0.4891], ["Ba", 0.396, 0.6376, 0.1332], ["Ba", 0.127, 0.8185, 0.0708], ["Sc", 0.9124, 0.0363, 0.2508], ["Ba", 0.2845, 0.6189, 0.3822], ["O", 0.6552, 0.4371, 0.8798], ["Ba", 0.1669, 0.3388, 0.4161], ["Sc", 0.7608, 0.6873, 0.7114], ["O", 0.4602, 0.3611, 0.5463], ["O", 0.8377, 0.6218, 0.3739], ["O", 0.5656, 0.8231, 0.129], ["Sc", 0.7136, 0.956, 0.1309], ["Ba", 0.3742, 0.1524, 0.6266], ["O", 0.0014, 0.1279, 0.7982], ["Sc", 0.2109, 0.1044, 0.0986], ["O", 0.35, 0.4324, 0.2969]]}, "run_times": ["r²SCAN and HSE06 on the channel's crystal in our DFT code (8 atoms): 227 s on 16 vCPUs (AMD EPYC).", "melt and quench of the insulator on the channel with PET-MAD, 10 runs (221 atoms): 769 to 3,725 s each on 16 vCPUs (AMD EPYC).", "r²SCAN relaxation of the stack in our DFT code, 10 runs (221 atoms): 287 to 853 s each on 16 vCPUs (AMD EPYC, Intel Xeon).", "melt, quench and vibrations of the glass with PET-MAD, on its energy's gradient, 6 runs (99 atoms): 3,218 to 3,469 s each on 4 vCPUs (AMD EPYC).", "r²SCAN relaxation of the glass in our DFT code, 6 runs (99 atoms): 123 to 470 s each on 16 vCPUs (AMD EPYC, Intel Xeon).", "levels of the glass in our DFT code, once with HSE06 and twice with dielectric-dependent PBE0, 6 runs (99 atoms): 305 to 366 s each on 16 vCPUs (AMD EPYC)."]}